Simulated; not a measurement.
{"formula": "Sr2MnWO6", "space_group": "Fm-3m", "property": "lattice thermal conductivity", "of": {"temperature_K": 300}, "method": {"name": "harmonic phonons by finite displacements in r²SCAN+U", "program": "Our DFT code for the forces and phonopy 4.13 for the interpolation, with our own scripts for the force constants and sums", "known_error": "In our tests of r²SCAN, 11 of 136 crystals with a measured structure had an imaginary mode, and in 7 crystals whose lowest mode was at 20i to 73i cm⁻¹, VASP's lay within 9 cm⁻¹ of it."}, "notes": ["Its magnetic state has less symmetry than its space group, as has any distortion that comes with it, which can split modes, and where it makes two kinds of one named point, the softer is listed.", "The values leave out spin–orbit coupling.", "The remaining notes are on the crystal's structure and ground state.", "In our tests on oxides of divalent Mn or Ni, the gap in r²SCAN with a U was mostly too narrow, by up to 1.8 eV.", "r²SCAN+U can choose the wrong magnetic order, or give one to a crystal that really has none."], "caution": "Some of these results are doubtful; see the notes after them.", "structure": {"cell": {"a": 8.054}, "sites": [["Sr", "8c", 0.25, 0.25, 0.25], ["Mn", "4a", 0, 0, 0], ["W", "4b", 0.5, 0.5, 0.5], ["O", "24e", 0.2625, 0, 0]], "relaxed_in": "r²SCAN+U (U = 1.7 eV on Mn and 3 eV on W)", "starting_structure": "a calculated one from the Materials Project"}, "values": {"conductivity_W_per_m_K": null}, "ground_state": {"method": "r²SCAN+U", "program": "our DFT code", "energy_above_hull_meV_per_atom": 28, "magnetic_order": "antiferromagnetic"}, "notes_on_the_results": {"notes": ["No conductivity was calculated, since the Boltzmann equation needs every phonon to be real.", "There are imaginary modes at 4 of the 4 wavevectors that were calculated. The lowest calculated mode is 160i cm⁻¹ at Γ. It has 100% of its kinetic energy on O. O moves furthest. So the crystal would distort at 0 K, unless zero-point motion prevents it. Heat can make such a structure stable, which harmonic phonons can't show.", "The remaining notes are on the crystal's structure and ground state.", "The crystal lies 28 meV per atom above another structure of this formula, a measured one (COD 1532958) in space group P2_1/c."]}, "run_times": {"this_property": ["Our DFT code, r²SCAN+U single point (20 atoms, 108 k-points, spin-polarised): 55 s on 4 vCPUs (Intel Xeon).", "Our DFT code, r²SCAN+U single point, 34 runs (spin-polarised): from 22 s (20 atoms, 108 k-points) to 2.6 min (40 atoms, 54 k-points) on 16 vCPUs, summing to 42 min.", "Our DFT code, PBEsol+U single point, 2 runs (20 atoms, spin-polarised): 8 s (32 k-points) and 26 s (196 k-points) on 4 vCPUs (Intel Xeon).", "Our DFT code, PBEsol+U relaxation (20 atoms, 32 k-points, spin-polarised, 5 steps): 22 s on 4 vCPUs (Intel Xeon).", "Our DFT code, PBEsol+U single point with band energies, 2 runs (20 atoms, 196 k-points, spin-polarised): 13 s (bands at 48 k-points) and 31 s (bands at 39 k-points) on 16 vCPUs (Intel Xeon).", "Our DFT code, PBEsol+U DFPT permittivity and Born charges with their ground state (20 atoms, 64 k-points, further k-points of its own for the field's response, spin-polarised): 46 s on 16 vCPUs (Intel Xeon).", "phonopy, phonon spectrum and thermal properties from given force constants (10 atoms): 3 s on 4 vCPUs (AMD EPYC).", "phonopy, phonon density of states from given force constants (10 atoms): 2 s on 4 vCPUs (AMD EPYC).", "Together these used 12 vCPU-hours."]}}